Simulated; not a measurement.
{"formula": "Fe(NH3)3F3", "space_group": "P2_1/c", "property": "electric field gradients and quadrupole couplings", "method": {"name": "r²SCAN+U+rVV10 (U = 2.5 eV on Fe)", "program": "dft", "known_error": "In our tests on 74 crystals, none a known magnet or with a U, 83 quadrupole couplings lay typically 10% from the measured ones, but small ones can be far off, and in four salts with nearly degenerate d orbitals Fe's Mössbauer splittings were mostly 1.6 to 3 times too large."}, "notes": ["The gradients are for atoms at rest. Vzz is the tensor's principal value of largest size. A coupling is the size of eQVzz/h, for the isotope's tabulated quadrupole moment Q (Stone, IAEA, INDC(NDS)-0833, 2021). A site's number counts its element's sites in the structure's order.", "The gradients are those of the magnetic state, whose order, uneven filling of the orbitals or slight distortion can give a site a gradient or an asymmetry that the structure's symmetry forbids. Where it makes a site's atoms differ, the largest is given. An NQR line leaves out the hyperfine field of that order, which would split it.", "Our tests had no ²H, and no ¹⁴N in a molecule. Where water or a CH₃, NH₃ or NH₄ group turns, a measured coupling is an average, and can be far smaller.", "The remaining notes are on the crystal's structure and ground state.", "In our tests on oxides, the gap in r²SCAN with a U missed measured ones by 0.5 eV on average, and was about as often too wide as too narrow.", "r²SCAN+U+rVV10 can choose the wrong magnetic order, or give one to a crystal that really has none."], "caution": "The crystal's structure or ground state is in some doubt; see the notes after the results.", "values": {"sites": {"Fe": {"Vzz_1e21_V_per_m2": -0.36, "asymmetry": 0.79}, "N1": {"Vzz_1e21_V_per_m2": -5.04, "asymmetry": 0.08, "Vzz_axis": "at 67° to the line to its nearest atom, an H", "isotope": "14N", "quadrupole_coupling_size_MHz": 2.49, "highest_NQR_line_MHz": 1.92}, "N2": {"Vzz_1e21_V_per_m2": -4.62, "asymmetry": 0.1, "Vzz_axis": "at 66° to the line to its nearest atom, an H", "isotope": "14N", "quadrupole_coupling_size_MHz": 2.28, "highest_NQR_line_MHz": 1.77}, "N3": {"Vzz_1e21_V_per_m2": -4.86, "asymmetry": 0.04, "Vzz_axis": "at 68° to the line to its nearest atom, an H", "isotope": "14N", "quadrupole_coupling_size_MHz": 2.4, "highest_NQR_line_MHz": 1.83}, "H1": {"Vzz_1e21_V_per_m2": 3.16, "asymmetry": 0.08, "isotope": "2H", "quadrupole_coupling_size_MHz": 0.218, "highest_NQR_line_MHz": 0.168}, "H2": {"Vzz_1e21_V_per_m2": 3.12, "asymmetry": 0.07, "isotope": "2H", "quadrupole_coupling_size_MHz": 0.215, "highest_NQR_line_MHz": 0.165}, "H3": {"Vzz_1e21_V_per_m2": 3.3, "asymmetry": 0.06, "isotope": "2H", "quadrupole_coupling_size_MHz": 0.228, "highest_NQR_line_MHz": 0.175}, "H4": {"Vzz_1e21_V_per_m2": 3.3, "asymmetry": 0.09, "isotope": "2H", "quadrupole_coupling_size_MHz": 0.228, "highest_NQR_line_MHz": 0.176}, "H5": {"Vzz_1e21_V_per_m2": 3.22, "asymmetry": 0.07, "isotope": "2H", "quadrupole_coupling_size_MHz": 0.222, "highest_NQR_line_MHz": 0.171}, "H6": {"Vzz_1e21_V_per_m2": 3.16, "asymmetry": 0.09, "isotope": "2H", "quadrupole_coupling_size_MHz": 0.219, "highest_NQR_line_MHz": 0.169}, "H7": {"Vzz_1e21_V_per_m2": 3.08, "asymmetry": 0.07, "isotope": "2H", "quadrupole_coupling_size_MHz": 0.213, "highest_NQR_line_MHz": 0.163}, "H8": {"Vzz_1e21_V_per_m2": 3.15, "asymmetry": 0.09, "isotope": "2H", "quadrupole_coupling_size_MHz": 0.218, "highest_NQR_line_MHz": 0.168}, "H9": {"Vzz_1e21_V_per_m2": 3.13, "asymmetry": 0.08, "isotope": "2H", "quadrupole_coupling_size_MHz": 0.216, "highest_NQR_line_MHz": 0.167}, "F1": {"Vzz_1e21_V_per_m2": 5.43, "asymmetry": 0.17}, "F2": {"Vzz_1e21_V_per_m2": 5.62, "asymmetry": 0.2}, "F3": {"Vzz_1e21_V_per_m2": 5.88, "asymmetry": 0.08}}}, "structure": {"cell": {"a": 7.245, "b": 9.496, "c": 10.463, "beta": 132.38}, "sites": [["Fe", "4e", 0.2257, 0.2471, 0.3531], ["N", "4e", 0.0701, 0.6593, 0.1705], ["N", "4e", 0.2113, 0.066, 0.2278], ["N", "4e", 0.4689, 0.6842, 0.6188], ["H", "4e", 0.0318, 0.6692, 0.0572], ["H", "4e", 0.0446, 0.0138, 0.1575], ["H", "4e", 0.0855, 0.5536, 0.1936], ["H", "4e", 0.2389, 0.706, 0.2662], ["H", "4e", 0.2366, 0.0882, 0.1449], ["H", "4e", 0.3191, 0.7498, 0.5365], ["H", "4e", 0.3462, 0.5051, 0.8167], ["H", "4e", 0.4118, 0.5853, 0.5665], ["H", "4e", 0.4894, 0.1807, 0.7663], ["F", "4e", 0.0077, 0.6564, 0.8652], ["F", "4e", 0.2494, 0.0844, 0.9684], ["F", "4e", 0.4625, 0.1604, 0.5775]], "relaxed_in": "r²SCAN+U+rVV10 (U = 2.5 eV on Fe)", "starting_structure": "a calculated one from the Materials Project"}, "ground_state": {"method": "r²SCAN+U+rVV10", "program": "dft", "energy_above_hull_meV_per_atom": 0, "magnetic_order": "antiferromagnetic"}, "notes_on_the_results": {"notes": ["By Löwdin's projections, N1's p orbital along the axis of Vzz holds 1.70 electrons, and the two across it 1.36 each on average; N2's p orbital along the axis of Vzz holds 1.69 electrons, and the two across it 1.37 each on average; N3's p orbital along the axis of Vzz holds 1.70 electrons, and the two across it 1.37 each on average. These counts move charge from anions to cations, so they compare only between sites with like neighbours, and to about 0.03 electron. In our tests such counts followed large changes of a gradient, but not always those of about 10%.", "The remaining notes are on the crystal's structure and ground state.", "The lowest calculated mixture of competing phases rests on the fitted energy of Fe, with which that metal's compounds are usually off by 0.1 eV for each of its atoms, and seldom by over 0.3. Alloys and other metal-rich compounds of Fe are left out in r²SCAN+U+rVV10, and one of them might lower the mixture."]}, "run_times": {"this_property": ["r²SCAN+U+rVV10 single point with electric field gradients (64 atoms, 72 k-points, spin-polarised): 75 s on 16 vCPUs (AMD EPYC).", "r²SCAN+U+rVV10 single point (64 atoms, 72 k-points, spin-polarised): 2.5 min on 16 vCPUs (Intel Xeon).", "Together these used 60 vCPU-minutes."]}}